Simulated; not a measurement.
{"material": "amorphous SiO₂/largely crystalline HfO₂ with an oxide layer of 75% Al and 25% V", "family": "dipole layers between amorphous silica and largely crystalline hafnia", "design": {"dopant": "V", "codopant": "Al", "share": 75}, "added_cations_1e14_per_cm2": {"Al": 5.44, "V": 1.81}, "method": "Learned potentials made this structure. NEP89 quenched the two films, and PET-MAD relaxed them, and then, with every mass set to 25 u, melted the middle of the stack at 5000 K, held it at 3200 K for 4.5 ps, cooled it to 1400 K in 9 ps and then to 100 K, and relaxed it. r²SCAN at 500 eV (PAW, Γ point, dipole correction) then relaxed it for up to 12 steps, towards 0.12 eV/Å. Atoms tagged 0 stayed where the potentials put them, and those tagged 2 moved as one body. The undoped stacks' and crystalline oxides' values were calculated beforehand in the DFT code, with the same PAW files. A threshold shift is the vacuum step of a blank, which is the same stack with a layer of HfO₂, less this stack's.", "check_against_measurements": "This method missed its check: for six elements, differences between mean shifts were 0.32 V off, where 0.25 was allowed and predicting no change gives 0.44. That supports a large change's direction, and not its size. The other quantities are unchecked. Measured with Al alone, in other stacks: +40 mV for each 10¹⁴/cm² (Suarez-Segovia et al., IEEE Electron Device Letters), and +0.12 V for 0.56 nm of its oxide (Zheng et al., IEEE Transactions on Electron Devices, 2022). No measured shift was compared for V.", "limits": "There is no silicon channel, gate metal or fixed charge, and the layer was put at the interface by hand. The potentials have no explicit long-range electrostatics. PET-MAD's energies favour large dipoles more than r²SCAN's do, so it probably exaggerates differences between layers. The slab's free faces can set its gap. The melt's height is fixed by an assumed volume for each oxide, which the added thickness mostly repeats.", "note": "This is one small glass. Its step scatters from glass to glass by 0.6 to 1.2 V, depending on the layer, so only the mean of many is a prediction. A state's shares are as the DFT code divides it among the atoms, and another division would give other shares.", "zero_of_the_shifts": "The blank only adds HfO₂ to HfO₂, which should shift nothing, yet its vacuum step lies 0.26 ± 0.05 V from that of the stack with no layer, for an unknown cause. So the zero of these shifts is unsure by about that much, and those from the blank were mostly more negative than the measured ones.", "threshold_shift_of_all_cells_V": {"mean": 0.284, "standard_error": 0.077, "cells": 127, "mean_from_the_stack_with_no_layer": 0.555}, "r2SCAN": {"vacuum_step_hafnia_less_silica_eV": -1.696, "slab_gap_eV": 2.639, "highest_filled_state_shares": {"O": 0.96, "Si": 0.03, "Hf": 0.01, "Al": 0.0, "V": 0.0}, "lowest_empty_state_shares": {"O": 0.21, "Si": 0.03, "Hf": 0.0, "Al": 0.0, "V": 0.75}, "threshold_shift_V": 0.176, "largest_force_left_eV_per_angstrom": 0.102, "dopants": {"Al": {"effective_coordination_number": 4.09, "oxygen_bond_angstrom": 1.779, "share_of_its_oxygens_on_Si": 0.3, "share_of_its_oxygens_on_Hf": 0.7}, "V": {"effective_coordination_number": 3.58, "oxygen_bond_angstrom": 1.694, "share_of_its_oxygens_on_Si": 0.5, "share_of_its_oxygens_on_Hf": 0.25}}, "Si_O_Si_bridges": 42, "oxygens_on_one_Si": 12, "O_O_bonds": 0}, "structure_from_the_learned_potentials": {"cell_angstrom": [10.5, 10.5, 29.0], "elements": "O Si O Si O O O Si O O Si Si O O Si Si O Si O Si O O O O O O Si O O Si Si O Si O O O O O O O O O Si O Si Si Si Si O O O O O O O O Si Si O O O O Si Si O O Si O O O O Si O O Hf O Hf O O O O O O O Hf Hf O Hf O O O O O O O O O O O Hf O Hf O O O Hf Hf O Hf O Hf O O O O Hf O O O O O Hf Hf Hf O Hf O Hf O O O O O Hf Hf O Hf Hf Hf O Hf O Hf O Al V O O Al O Al O Al Al O O O O O O O Al V O O O", "tags": "1001101011100111000101100011100111001000000110010111100010001011001111101211211111111112221221112222222121112221222121212221111122212112222111221111111111111111111111", "positions_angstrom": [[6.345, 1.802, 12.218], [8.084, 5.656, 6.673], [2.458, 1.23, 7.869], [8.611, 0.418, 14.66], [4.125, 6.189, 9.997], [4.621, 7.228, 5.578], [2.408, 3.174, 9.886], [8.967, 0.831, 7.257], [3.986, 7.544, 12.206], [6.039, 8.119, 10.627], [2.547, 3.49, 11.455], [7.81, 8.662, 6.874], [7.625, 8.585, 8.507], [8.11, 5.819, 10.861], [3.182, 6.484, 11.279], [6.663, 9.252, 9.645], [8.011, 5.58, 8.301], [2.859, 3.557, 5.84], [8.404, 7.239, 6.346], [7.557, 4.636, 11.875], [5.014, 1.647, 7.316], [8.691, 3.442, 12.002], [8.819, 4.869, 16.125], [6.356, 9.006, 6.242], [0.539, 3.223, 8.037], [4.599, 8.04, 8.041], [5.464, 2.719, 11.229], [10.241, 4.619, 10.486], [6.292, 7.828, 13.39], [5.016, 5.669, 5.992], [3.93, 6.607, 8.467], [7.385, 10.335, 10.653], [1.229, 7.387, 9.273], [2.812, 5.044, 11.903], [9.648, 1.973, 6.308], [4.716, 5.544, 7.57], [9.82, 9.367, 11.017], [10.43, 6.488, 9.025], [6.643, 5.344, 5.908], [5.637, 10.237, 8.831], [2.336, 6.854, 8.225], [2.965, 3.714, 7.451], [6.07, 1.26, 8.462], [0.012, 0.317, 13.251], [5.426, 8.305, 12.138], [10.417, 3.417, 6.519], [4.815, 8.59, 6.512], [1.365, 7.829, 14.823], [9.85, 0.458, 8.552], [9.082, 9.583, 15.421], [8.01, 0.046, 13.186], [10.312, 4.888, 13.406], [1.81, 7.198, 10.783], [3.967, 4.629, 5.245], [7.546, 1.38, 7.815], [0.984, 8.976, 9.117], [6.824, 0.276, 12.129], [3.644, 0.997, 6.727], [3.87, 9.921, 6.297], [9.304, 4.615, 6.288], [3.937, 2.711, 11.803], [1.226, 3.705, 5.536], [9.173, 5.603, 9.618], [10.241, 4.013, 12.037], [8.76, 9.914, 6.469], [3.258, 1.998, 5.48], [0.122, 10.155, 9.755], [5.429, 9.931, 12.354], [5.705, 2.209, 9.713], [6.124, 4.186, 11.27], [1.108, 3.085, 12.106], [2.073, 2.758, 8.404], [6.95, 8.172, 18.362], [3.198, 9.149, 21.933], [8.031, 3.902, 17.996], [8.617, 7.868, 20.152], [1.446, 8.035, 22.219], [9.659, 2.681, 17.84], [9.879, 10.315, 18.105], [1.28, 1.508, 16.882], [9.618, 7.823, 17.816], [8.664, 5.432, 19.212], [3.302, 10.006, 18.077], [6.179, 4.972, 18.925], [1.847, 3.689, 18.046], [3.059, 6.478, 19.545], [6.312, 0.037, 17.869], [10.196, 0.122, 23.322], [8.445, 4.219, 23.748], [4.944, 4.219, 23.755], [7.257, 5.089, 13.384], [8.448, 1.414, 23.697], [1.448, 9.473, 23.745], [4.927, 7.524, 19.994], [3.486, 4.53, 16.816], [3.462, 4.606, 19.292], [10.195, 9.149, 21.932], [8.445, 9.471, 23.748], [4.946, 6.662, 23.698], [3.197, 5.369, 23.324], [10.193, 1.372, 21.737], [3.198, 0.118, 23.324], [1.443, 6.663, 23.69], [8.384, 2.606, 20.091], [1.442, 1.415, 23.694], [6.658, 1.161, 19.701], [10.264, 6.697, 19.451], [1.393, 0.264, 19.583], [6.696, 0.12, 23.324], [3.198, 3.899, 21.933], [8.444, 2.784, 22.222], [8.294, 0.003, 19.866], [6.692, 3.9, 21.934], [3.198, 1.372, 21.742], [4.946, 9.47, 23.751], [1.328, 10.182, 17.52], [6.691, 6.623, 21.742], [3.73, 7.225, 17.751], [6.694, 9.151, 21.932], [1.457, 7.708, 20.072], [10.196, 6.622, 21.737], [8.445, 8.035, 22.221], [6.694, 5.368, 23.326], [10.048, 1.378, 19.554], [5.245, 6.458, 15.512], [7.035, 5.396, 15.26], [7.617, 7.338, 15.687], [4.982, 8.909, 18.339], [1.449, 4.221, 23.747], [3.197, 6.622, 21.74], [4.949, 1.413, 23.7], [4.969, 2.431, 20.098], [8.447, 6.66, 23.692], [4.907, 3.57, 18.057], [6.907, 6.61, 19.666], [10.197, 3.897, 21.932], [4.946, 8.032, 22.223], [1.448, 2.784, 22.22], [10.197, 5.369, 23.321], [6.381, 4.134, 16.576], [3.326, 0.939, 19.684], [3.306, 2.277, 18.227], [4.945, 2.782, 22.224], [6.694, 1.374, 21.74], [3.662, 6.186, 16.237], [5.806, 0.483, 16.263], [1.244, 8.471, 13.312], [2.512, 6.748, 15.057], [6.046, 7.982, 15.082], [4.759, 1.704, 16.244], [10.342, 5.12, 15.133], [0.781, 3.966, 16.106], [9.218, 7.981, 16.061], [10.433, 2.398, 16.232], [1.192, 0.337, 10.83], [6.692, 2.426, 18.164], [5.011, 10.266, 19.936], [1.203, 5.584, 18.614], [9.444, 1.748, 15.014], [1.36, 8.976, 15.953], [5.229, 9.268, 15.965], [8.598, 9.123, 18.768], [0.579, 9.781, 12.216], [7.13, 0.894, 15.306], [10.446, 6.958, 15.207], [1.162, 2.814, 19.851]]}, "structure_after_r2SCAN": {"cell_angstrom": [10.5, 10.5, 29.0], "elements": "O Si O Si O O O Si O O Si Si O O Si Si O Si O Si O O O O O O Si O O Si Si O Si O O O O O O O O O Si O Si Si Si Si O O O O O O O O Si Si O O O O Si Si O O Si O O O O Si O O Hf O Hf O O O O O O O Hf Hf O Hf O O O O O O O O O O O Hf O Hf O O O Hf Hf O Hf O Hf O O O O Hf O O O O O Hf Hf Hf O Hf O Hf O O O O O Hf Hf O Hf Hf Hf O Hf O Hf O Al V O O Al O Al O Al Al O O O O O O O Al V O O O", "tags": "1001101011100111000101100011100111001000000110010111100010001011001111101211211111111112221221112222222121112221222121212221111122212112222111221111111111111111111111", "positions_angstrom": [[6.293, 1.829, 12.191], [8.084, 5.656, 6.673], [2.458, 1.23, 7.869], [8.469, 0.759, 14.559], [4.128, 6.197, 9.996], [4.621, 7.228, 5.578], [2.388, 3.22, 9.878], [8.967, 0.831, 7.257], [3.996, 7.563, 12.191], [6.048, 8.122, 10.609], [2.525, 3.529, 11.451], [7.81, 8.662, 6.874], [7.625, 8.585, 8.507], [8.116, 5.86, 10.842], [3.184, 6.499, 11.274], [6.662, 9.255, 9.628], [8.011, 5.58, 8.301], [2.859, 3.557, 5.84], [8.404, 7.239, 6.346], [7.524, 4.675, 11.832], [5.014, 1.647, 7.316], [8.65, 3.479, 11.982], [8.634, 5.302, 15.938], [6.356, 9.006, 6.242], [0.539, 3.223, 8.037], [4.599, 8.04, 8.041], [5.428, 2.752, 11.199], [10.182, 4.561, 10.385], [6.302, 7.834, 13.381], [5.016, 5.669, 5.992], [3.93, 6.607, 8.467], [7.37, 10.354, 10.619], [1.229, 7.387, 9.275], [2.831, 5.066, 11.915], [9.648, 1.973, 6.308], [4.716, 5.544, 7.57], [9.834, 9.619, 11.027], [10.43, 6.488, 9.025], [6.643, 5.344, 5.908], [5.637, 10.237, 8.831], [2.336, 6.854, 8.225], [2.965, 3.714, 7.451], [6.07, 1.26, 8.462], [0.12, 0.752, 13.176], [5.439, 8.304, 12.108], [10.417, 3.417, 6.519], [4.815, 8.59, 6.512], [1.201, 8.123, 14.674], [9.85, 0.458, 8.552], [9.105, 10.014, 15.351], [8.046, 0.181, 13.094], [10.236, 5.096, 13.233], [1.804, 7.187, 10.781], [3.967, 4.629, 5.245], [7.546, 1.38, 7.815], [0.984, 8.976, 9.117], [6.814, 0.325, 12.074], [3.644, 0.997, 6.727], [3.87, 9.921, 6.297], [9.304, 4.615, 6.288], [3.905, 2.724, 11.781], [1.226, 3.705, 5.536], [9.156, 5.612, 9.587], [10.192, 4.076, 11.969], [8.76, 9.914, 6.469], [3.258, 1.998, 5.48], [0.175, 10.21, 9.713], [5.458, 9.93, 12.363], [5.692, 2.215, 9.699], [6.099, 4.214, 11.219], [1.069, 3.172, 12.094], [2.073, 2.758, 8.404], [6.617, 8.798, 18.134], [2.871, 9.732, 21.687], [7.793, 4.383, 17.846], [8.296, 8.441, 19.91], [1.119, 8.618, 21.973], [9.452, 3.172, 17.637], [9.448, 10.892, 17.896], [0.974, 1.72, 16.572], [9.448, 8.4, 17.646], [8.34, 6.028, 18.949], [2.87, 10.492, 17.904], [5.866, 5.532, 18.8], [1.615, 4.247, 17.848], [2.738, 7.03, 19.333], [5.739, 0.66, 17.593], [9.87, 0.705, 23.076], [8.118, 4.803, 23.502], [4.617, 4.802, 23.509], [7.188, 5.159, 13.316], [8.121, 1.997, 23.451], [1.121, 10.057, 23.5], [4.598, 8.102, 19.766], [3.249, 5.027, 16.654], [3.142, 5.157, 19.108], [9.868, 9.733, 21.686], [8.118, 10.055, 23.502], [4.618, 7.245, 23.452], [2.87, 5.952, 23.078], [9.866, 1.955, 21.491], [2.871, 0.702, 23.078], [1.116, 7.247, 23.445], [8.094, 3.216, 19.832], [1.115, 1.998, 23.448], [6.232, 1.663, 19.466], [9.961, 7.236, 19.268], [0.975, 0.727, 19.368], [6.369, 0.703, 23.078], [2.872, 4.483, 21.687], [8.117, 3.367, 21.976], [7.902, 0.565, 19.655], [6.365, 4.484, 21.688], [2.871, 1.956, 21.496], [4.62, 10.054, 23.505], [0.887, 10.482, 17.331], [6.364, 7.206, 21.496], [3.418, 7.732, 17.536], [6.366, 9.734, 21.686], [1.147, 8.283, 19.828], [9.869, 7.205, 21.492], [8.118, 8.618, 21.976], [6.368, 5.952, 23.08], [9.699, 1.882, 19.326], [5.065, 6.901, 15.448], [6.859, 5.854, 15.062], [7.458, 7.801, 15.63], [4.581, 9.475, 18.117], [1.122, 4.805, 23.502], [2.87, 7.206, 21.494], [4.622, 1.996, 23.454], [4.634, 3.017, 19.864], [8.12, 7.244, 23.446], [4.658, 4.148, 17.926], [6.586, 7.202, 19.422], [9.87, 4.481, 21.686], [4.619, 8.616, 21.977], [1.121, 3.367, 21.974], [9.87, 5.953, 23.075], [6.18, 4.687, 16.447], [2.867, 1.515, 19.413], [3.057, 2.791, 17.904], [4.618, 3.366, 21.978], [6.368, 1.958, 21.494], [3.464, 6.653, 16.068], [5.437, 0.875, 15.89], [1.188, 8.785, 13.181], [2.312, 7.006, 14.836], [5.89, 8.38, 14.998], [4.403, 2.037, 15.571], [10.144, 5.463, 14.93], [0.589, 4.342, 15.938], [9.084, 8.375, 15.89], [10.221, 2.773, 16.043], [1.265, 0.487, 10.696], [6.389, 2.943, 17.958], [4.599, 10.84, 19.729], [0.883, 6.098, 18.444], [9.186, 2.168, 14.83], [1.218, 9.208, 15.843], [4.91, 9.648, 15.703], [8.248, 9.683, 18.547], [0.594, 10.14, 12.174], [6.937, 1.095, 15.112], [10.24, 7.304, 14.988], [1.006, 3.258, 19.644]]}, "run_times": ["melt and quench of 2 cells with the learned potential PET-MAD, 64 runs (166 atoms): 2,394 to 5,449 s each on 4 vCPUs (AMD EPYC, Intel Xeon).", "r²SCAN relaxation, 128 runs (166 atoms): 111 to 646 s each on 16 vCPUs (AMD EPYC, Intel Xeon).", "HSE06 single point, 4 runs (166 atoms): 408 to 1,117 s each on 16 vCPUs (AMD EPYC, Intel Xeon)."]}